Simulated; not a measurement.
{"formula": "CsCdInCl6", "space_group": "P312", "property": "orbital make-up of the electronic states", "method": {"name": "r²SCAN+rVV10, with Löwdin's projections of the states", "program": "our DFT code", "known_error": "In our tests on 61 crystals, our DFT code and VASP agreed within 0.05 eV on a centre and 1 point on a share nine times in ten, but another choice of orbitals often changes a share by 10 to 60% of itself, and typically moves a centre by 0.1 eV, or by 0.3 for an early metal's d and 0.7 for a metal's p."}, "notes": ["Our DFT code projects the states on free atoms' orbitals, made orthogonal by Löwdin's method, and our own script averages over energy, so counts and shares are approximate.", "A shell's centre is the mean energy of the middle 80% of its filled states, over all its element's atoms, and its marks are the means around their 10% and 90% points. Its count includes its share of the bonds, so a formally empty shell has one too.", "In our tests against measurement (in arXiv:1505.05245 and arXiv:2007.11150), r²SCAN put the d states of Zn and Cd 1.6 to 3.2 eV too high.", "Energies are from the valence-band top, and states are counted down to −17 eV. A shell may have gaps between its marks, so its centre is a mean and needn't be a level. Weight in a distant band can pull a mark far out, and the centre too.", "The shares of the highest filled and the lowest empty state are means over any states that are degenerate with them. Those within 0.3 eV can differ, since a flatter band nearby can outweigh that state.", "The rest of the states lies in shells that aren't named, such as most elements' outer s, or in no orbital, as between the atoms. At the lowest empty state it is so large that the named shells are a poor description. Most metals' empty p shells aren't projected on, so their neighbours' counts and shares take in part of that weight.", "The empty d shell of Cs isn't projected on, so the other atoms' shares take in part of that weight.", "These states are calculated without spin–orbit coupling, which would split Cs 5p and In 5p.", "The remaining notes are on the crystal's structure and ground state.", "The gap of a halide in r²SCAN+rVV10 is typically 25 to 35% too narrow, by our tests."], "structure": {"cell": {"a": 6.661, "c": 7.74}, "sites": [["Cs", "1a", 0, 0, 0], ["Cd", "1d", "1/3", "2/3", 0.5], ["In", "1f", "2/3", "1/3", 0.5], ["Cl", "6l", 0.373, 0.0111, 0.6903]], "relaxed_in": "r²SCAN+rVV10", "starting_structure": "a calculated one from the Alexandria database"}, "values": {"filled_shells": {"Cs 5p": {"electrons_per_atom": 6.0, "centre_eV": -5.76, "lower_mark_eV": -5.8, "upper_mark_eV": -5.4}, "Cd 4d": {"electrons_per_atom": 10.0, "centre_eV": -6.2, "lower_mark_eV": -6.3, "upper_mark_eV": -5.6}, "In 5s": {"electrons_per_atom": 0.8, "centre_eV": -5.86, "lower_mark_eV": -14.0, "upper_mark_eV": -4.2}, "In 5p": {"electrons_per_atom": 1.4, "centre_eV": null, "lower_mark_eV": null, "upper_mark_eV": -2.0}, "Cl 3p": {"electrons_per_atom": 5.6, "centre_eV": -1.12, "lower_mark_eV": -3.0, "upper_mark_eV": -0.2}}, "shares_within_0.3_eV_of_the_valence_band_top_percent": {"Cl 3p": 95, "Cd 4d": 4, "the rest": 1}, "shares_within_0.3_eV_of_the_conduction_band_bottom_percent": {"In 5s": 44, "Cl 3p": 29, "the rest": 27}, "shares_of_the_highest_filled_state_percent": {"Cl 3p": 95, "Cd 4d": 5, "the rest": 1}, "shares_of_the_lowest_empty_state_percent": {"In 5s": 37, "Cl 3p": 22, "the rest": 40}}, "ground_state": {"method": "r²SCAN+rVV10", "program": "our DFT code", "energy_above_hull_meV_per_atom": 31, "magnetic_order": "none"}, "notes_on_the_results": {"notes": ["Part of In 5p lies far down, among the s bands, which pull its lower mark down to −13.6 eV, and can pull its centre too, which comes out at −7.01 eV, so neither is given as a value.", "The highest energy at which Cs 5p holds most of the states is −5.67 eV, and the next band begins 1.25 eV above that."]}, "run_times": {"this_property": ["Our DFT code, r²SCAN+rVV10 single point with density of states (9 atoms, 100 k-points, 700-point k-mesh for the density of states): 18 s on 16 vCPUs (Intel Xeon)."]}}